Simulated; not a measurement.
{"material": "amorphous Nb₀.₇Si₀.₃O₂.₃₅ on GaN", "family": "amorphous insulators on GaN and silicon carbide", "design": {"channel": "GaN", "host": "Nb", "guest": "Si", "share": 0.3, "nitrogen": 0}, "what": "one periodic stack of amorphous Nb₀.₇Si₀.₃O₂.₃₅ and GaN(0001), with two interfaces", "formula": "Ga120Nb24H18N120O89Si10", "method": "Quenched from the melt with the learned potential PET-MAD, and partly relaxed in r²SCAN with the channel's inner planes held. The barriers use this stack's line-up, HSE06 edges for the channel, and dielectric-dependent PBE0 edges for the vibrating glass. The channel is two mirrored halves, whose backs are capped with hydrogen and face each other across a gap.", "check_against_measurements": {"summary": "Barriers for holes were compared with 18 photoemission values from three groups, mostly of simple oxides on GaN. A change of insulator within one group's values was 0.63 eV off, against 1.03 eV for predicting no change, but among the metal oxides alone it was hardly better than predicting no change. Barriers for electrons failed the same check (1.6 eV off, no better than no change), and oxynitrides, the interface's own dipole and the other properties are unchecked.", "properties": {"barrier for holes": {"bar": "missed, with an error in a change of 0.63 eV, where 0.5 was allowed and predicting no change gives 1.03", "least_change_taken_as_resolved": "0.65 eV"}}, "failed": {"barrier for electrons": "an error in a change of 1.63 eV, against a bar of 0.50 and 1.60 for predicting no change"}}, "known_limit": "Against 12 measured cases on GaN and SiC, ten of this method's conduction edges were within about 0.8 eV, as often high as low. MgO's was about 3 eV too low, and that of an oxide of Al and Ti 1.5 eV too high. So a change in the barrier for electrons between insulators was no better than predicting none.", "caveats": ["By our own rule, a cell is partly crystallised if its cations' strongest Bragg peak is over half a perfect crystal's. Glassy ones have 0.15 to 0.4 of it, and some lie between.", "The hybrid's gaps of these glasses can miss those of real films by about 2 eV either way. Silica's is 9.9 eV against a measured 8.9 (Afanas'ev and Stesmans, 2000), and MgO's barriers on GaN are 2.3 eV for holes and 0.1 for electrons, against a measured 1.2 and 2.8 (Supardan and colleagues, 2019)."], "quench_ps": 13.8, "partly_crystallised": false, "strongest_bragg_peak_of_the_cations": 0.253, "barriers_ev": {"electrons": 0.915, "holes": 1.644}, "r2scan_gap_at_one_k_point_ev": 2.415, "largest_force_left_ev_angstrom": 0.179, "structure_from_learned_potential": {"lattice_angstrom": [[9.567, 5.524, 0.0], [-9.567, 5.524, 0.0], [0.0, 0.0, 48.641]], "sites_fractional": [["Ga", 0.0002, 0.5011, 0.5749], ["Ga", 0.1625, 0.8313, 0.5766], ["Ga", 0.9983, 0.0, 0.5767], ["Ga", 0.1624, 0.3298, 0.5776], ["Ga", 0.3289, 0.6666, 0.5776], ["Ga", 0.3328, 0.1665, 0.5758], ["Ga", 0.4967, 0.4991, 0.5773], ["Ga", 0.6684, 0.838, 0.5779], ["Ga", 0.4974, 0.9984, 0.5756], ["Ga", 0.6649, 0.3334, 0.5759], ["Ga", 0.8312, 0.6658, 0.5758], ["Ga", 0.8297, 0.1697, 0.5742], ["N", 0.165, 0.6671, 0.5627], ["N", 0.33, 0.9976, 0.5638], ["N", 0.1653, 0.1659, 0.5639], ["N", 0.3291, 0.4987, 0.565], ["N", 0.499, 0.8303, 0.5642], ["N", 0.499, 0.335, 0.5627], ["N", 0.6635, 0.6685, 0.5647], ["N", 0.8323, 0.0027, 0.5634], ["N", 0.6615, 0.1664, 0.5625], ["N", 0.8324, 0.4993, 0.5634], ["N", 0.9971, 0.8327, 0.5634], ["N", 0.9996, 0.3341, 0.5626], ["Ga", 0.1669, 0.667, 0.5231], ["Ga", 0.3328, 0.9995, 0.5235], ["Ga", 0.1664, 0.1668, 0.5236], ["Ga", 0.3326, 0.4998, 0.5242], ["Ga", 0.5, 0.8324, 0.5238], ["Ga", 0.5, 0.3338, 0.5232], ["Ga", 0.6658, 0.667, 0.5239], ["Ga", 0.8331, 0.9999, 0.5233], ["Ga", 0.6658, 0.1668, 0.5228], ["Ga", 0.8332, 0.4997, 0.5232], ["Ga", 1.0, 0.8333, 0.5234], ["Ga", 0.0006, 0.3336, 0.5229], ["N", 0.0, 0.5, 0.5103], ["N", 0.1667, 0.8333, 0.5103], ["N", 0.0, 0.0, 0.5103], ["N", 0.1667, 0.3333, 0.5103], ["N", 0.3333, 0.6667, 0.5103], ["N", 0.3333, 0.1667, 0.5103], ["N", 0.5, 0.5, 0.5103], ["N", 0.6667, 0.8333, 0.5103], ["N", 0.5, 0.0, 0.5103], ["N", 0.6667, 0.3333, 0.5103], ["N", 0.8333, 0.6667, 0.5103], ["N", 0.8333, 0.1667, 0.5103], ["Ga", 0.0, 0.5, 0.47], ["Ga", 0.1667, 0.8333, 0.47], ["Ga", 0.0, 0.0, 0.47], ["Ga", 0.1667, 0.3333, 0.47], ["Ga", 0.3333, 0.6667, 0.47], ["Ga", 0.3333, 0.1667, 0.47], ["Ga", 0.5, 0.5, 0.47], ["Ga", 0.6667, 0.8333, 0.47], ["Ga", 0.5, 0.0, 0.47], ["Ga", 0.6667, 0.3333, 0.47], ["Ga", 0.8333, 0.6667, 0.47], ["Ga", 0.8333, 0.1667, 0.47], ["N", 0.1667, 0.6667, 0.4569], ["N", 0.3333, 1.0, 0.4569], ["N", 0.1667, 0.1667, 0.4569], ["N", 0.3333, 0.5, 0.4569], ["N", 0.5, 0.8333, 0.4569], ["N", 0.5, 0.3333, 0.4569], ["N", 0.6667, 0.6667, 0.4569], ["N", 0.8333, 1.0, 0.4569], ["N", 0.6667, 0.1667, 0.4569], ["N", 0.8333, 0.5, 0.4569], ["N", 0.0, 0.8333, 0.4569], ["N", 1.0, 0.3333, 0.4569], ["Ga", 0.1667, 0.6667, 0.4166], ["Ga", 0.3333, 1.0, 0.4166], ["Ga", 0.1667, 0.1667, 0.4166], ["Ga", 0.3333, 0.5, 0.4166], ["Ga", 0.5, 0.8333, 0.4166], ["Ga", 0.5, 0.3333, 0.4166], ["Ga", 0.6667, 0.6667, 0.4166], ["Ga", 0.8333, 1.0, 0.4166], ["Ga", 0.6667, 0.1667, 0.4166], ["Ga", 0.8333, 0.5, 0.4166], ["Ga", 0.0, 0.8333, 0.4166], ["Ga", 1.0, 0.3333, 0.4166], ["N", 0.0, 0.5, 0.4035], ["N", 0.1667, 0.8333, 0.4035], ["N", 0.0, 0.0, 0.4035], ["N", 0.1667, 0.3333, 0.4035], ["N", 0.3333, 0.6667, 0.4035], ["N", 0.3333, 0.1667, 0.4035], ["N", 0.5, 0.5, 0.4035], ["N", 0.6667, 0.8333, 0.4035], ["N", 0.5, 0.0, 0.4035], ["N", 0.6667, 0.3333, 0.4035], ["N", 0.8333, 0.6667, 0.4035], ["N", 0.8333, 0.1667, 0.4035], ["Ga", 0.0, 0.5, 0.3632], ["Ga", 0.1667, 0.8333, 0.3632], ["Ga", 0.0, 0.0, 0.3632], ["Ga", 0.1667, 0.3333, 0.3632], ["Ga", 0.3333, 0.6667, 0.3632], ["Ga", 0.3333, 0.1667, 0.3632], ["Ga", 0.5, 0.5, 0.3632], ["Ga", 0.6667, 0.8333, 0.3632], ["Ga", 0.5, 0.0, 0.3632], ["Ga", 0.6667, 0.3333, 0.3632], ["Ga", 0.8333, 0.6667, 0.3632], ["Ga", 0.8333, 0.1667, 0.3632], ["N", 0.1667, 0.6667, 0.3501], ["N", 0.3333, 1.0, 0.3501], ["N", 0.1667, 0.1667, 0.3501], ["N", 0.3333, 0.5, 0.3501], ["N", 0.5, 0.8333, 0.3501], ["N", 0.5, 0.3333, 0.3501], ["N", 0.6667, 0.6667, 0.3501], ["N", 0.8333, 1.0, 0.3501], ["N", 0.6667, 0.1667, 0.3501], ["N", 0.8333, 0.5, 0.3501], ["N", 0.0, 0.8333, 0.3501], ["N", 1.0, 0.3333, 0.3501], ["H", 0.3333, 1.0, 0.3291], ["H", 0.1667, 0.1667, 0.3291], ["H", 0.3333, 0.5, 0.3291], ["H", 0.5, 0.8333, 0.3291], ["H", 0.6667, 0.6667, 0.3291], ["H", 0.6667, 0.1667, 0.3291], ["H", 0.8333, 0.5, 0.3291], ["H", 0.0, 0.8333, 0.3291], ["H", 1.0, 0.3333, 0.3291], ["Ga", 0.9977, 0.5018, 0.0014], ["Ga", 0.1677, 0.835, 0.9983], ["Ga", 0.0091, 0.0168, 0.9967], ["Ga", 0.1665, 0.3389, 0.0006], ["Ga", 0.336, 0.6683, 0.0005], ["Ga", 0.332, 0.1647, 0.0008], ["Ga", 0.501, 0.4999, 0.9997], ["Ga", 0.6703, 0.8354, 0.0002], ["Ga", 0.4957, 0.9981, 0.0008], ["Ga", 0.6668, 0.3346, 0.0029], ["Ga", 0.8367, 0.6709, 0.9996], ["Ga", 0.834, 0.1689, 0.9986], ["N", 0.1678, 0.6685, 0.0124], ["N", 0.3295, 0.997, 0.0143], ["N", 0.1701, 0.175, 0.0136], ["N", 0.3361, 0.5028, 0.0133], ["N", 0.5032, 0.8346, 0.0136], ["N", 0.4977, 0.3329, 0.0135], ["N", 0.6694, 0.6674, 0.0127], ["N", 0.8374, 0.0037, 0.0116], ["N", 0.6657, 0.1646, 0.0127], ["N", 0.8345, 0.5054, 0.0144], ["N", 0.0035, 0.8431, 0.0108], ["N", 0.997, 0.3348, 0.014], ["Ga", 0.1672, 0.6674, 0.053], ["Ga", 0.3324, 0.9992, 0.0536], ["Ga", 0.1667, 0.1675, 0.0533], ["Ga", 0.3337, 0.5001, 0.0533], ["Ga", 0.5007, 0.8335, 0.0534], ["Ga", 0.4988, 0.3332, 0.0535], ["Ga", 0.6672, 0.6666, 0.053], ["Ga", 0.8348, 0.0009, 0.0524], ["Ga", 0.667, 0.1657, 0.0532], ["Ga", 0.834, 0.5014, 0.054], ["Ga", 0.0011, 0.8357, 0.0521], ["Ga", 0.9994, 0.3331, 0.0535], ["N", 0.0, 0.5, 0.0666], ["N", 0.1667, 0.8333, 0.0666], ["N", 0.0, 0.0, 0.0666], ["N", 0.1667, 0.3333, 0.0666], ["N", 0.3333, 0.6667, 0.0666], ["N", 0.3333, 0.1667, 0.0666], ["N", 0.5, 0.5, 0.0666], ["N", 0.6667, 0.8333, 0.0666], ["N", 0.5, 0.0, 0.0666], ["N", 0.6667, 0.3333, 0.0666], ["N", 0.8333, 0.6667, 0.0666], ["N", 0.8333, 0.1667, 0.0666], ["Ga", 0.0, 0.5, 0.1068], ["Ga", 0.1667, 0.8333, 0.1068], ["Ga", 0.0, 0.0, 0.1068], ["Ga", 0.1667, 0.3333, 0.1068], ["Ga", 0.3333, 0.6667, 0.1068], ["Ga", 0.3333, 0.1667, 0.1068], ["Ga", 0.5, 0.5, 0.1068], ["Ga", 0.6667, 0.8333, 0.1068], ["Ga", 0.5, 0.0, 0.1068], ["Ga", 0.6667, 0.3333, 0.1068], ["Ga", 0.8333, 0.6667, 0.1068], ["Ga", 0.8333, 0.1667, 0.1068], ["N", 0.1667, 0.6667, 0.1199], ["N", 0.3333, 1.0, 0.1199], ["N", 0.1667, 0.1667, 0.1199], ["N", 0.3333, 0.5, 0.1199], ["N", 0.5, 0.8333, 0.1199], ["N", 0.5, 0.3333, 0.1199], ["N", 0.6667, 0.6667, 0.1199], ["N", 0.8333, 1.0, 0.1199], ["N", 0.6667, 0.1667, 0.1199], ["N", 0.8333, 0.5, 0.1199], ["N", 0.0, 0.8333, 0.1199], ["N", 1.0, 0.3333, 0.1199], ["Ga", 0.1667, 0.6667, 0.1602], ["Ga", 0.3333, 1.0, 0.1602], ["Ga", 0.1667, 0.1667, 0.1602], ["Ga", 0.3333, 0.5, 0.1602], ["Ga", 0.5, 0.8333, 0.1602], ["Ga", 0.5, 0.3333, 0.1602], ["Ga", 0.6667, 0.6667, 0.1602], ["Ga", 0.8333, 1.0, 0.1602], ["Ga", 0.6667, 0.1667, 0.1602], ["Ga", 0.8333, 0.5, 0.1602], ["Ga", 0.0, 0.8333, 0.1602], ["Ga", 1.0, 0.3333, 0.1602], ["N", 0.0, 0.5, 0.1733], ["N", 0.1667, 0.8333, 0.1733], ["N", 0.0, 0.0, 0.1733], ["N", 0.1667, 0.3333, 0.1733], ["N", 0.3333, 0.6667, 0.1733], ["N", 0.3333, 0.1667, 0.1733], ["N", 0.5, 0.5, 0.1733], ["N", 0.6667, 0.8333, 0.1733], ["N", 0.5, 0.0, 0.1733], ["N", 0.6667, 0.3333, 0.1733], ["N", 0.8333, 0.6667, 0.1733], ["N", 0.8333, 0.1667, 0.1733], ["Ga", 0.0, 0.5, 0.2136], ["Ga", 0.1667, 0.8333, 0.2136], ["Ga", 0.0, 0.0, 0.2136], ["Ga", 0.1667, 0.3333, 0.2136], ["Ga", 0.3333, 0.6667, 0.2136], ["Ga", 0.3333, 0.1667, 0.2136], ["Ga", 0.5, 0.5, 0.2136], ["Ga", 0.6667, 0.8333, 0.2136], ["Ga", 0.5, 0.0, 0.2136], ["Ga", 0.6667, 0.3333, 0.2136], ["Ga", 0.8333, 0.6667, 0.2136], ["Ga", 0.8333, 0.1667, 0.2136], ["N", 0.1667, 0.6667, 0.2267], ["N", 0.3333, 1.0, 0.2267], ["N", 0.1667, 0.1667, 0.2267], ["N", 0.3333, 0.5, 0.2267], ["N", 0.5, 0.8333, 0.2267], ["N", 0.5, 0.3333, 0.2267], ["N", 0.6667, 0.6667, 0.2267], ["N", 0.8333, 1.0, 0.2267], ["N", 0.6667, 0.1667, 0.2267], ["N", 0.8333, 0.5, 0.2267], ["N", 0.0, 0.8333, 0.2267], ["N", 1.0, 0.3333, 0.2267], ["H", 0.3333, 1.0, 0.2477], ["H", 0.1667, 0.1667, 0.2477], ["H", 0.3333, 0.5, 0.2477], ["H", 0.5, 0.8333, 0.2477], ["H", 0.6667, 0.6667, 0.2477], ["H", 0.6667, 0.1667, 0.2477], ["H", 0.8333, 0.5, 0.2477], ["H", 0.0, 0.8333, 0.2477], ["H", 1.0, 0.3333, 0.2477], ["O", 0.9269, 0.4016, 0.7281], ["O", 0.7857, 0.1489, 0.7044], ["Nb", 0.6506, 0.3246, 0.8287], ["Nb", 0.9493, 0.2277, 0.7275], ["O", 0.1377, 0.1408, 0.8972], ["O", 0.2425, 0.6379, 0.7112], ["O", 0.058, 0.0914, 0.9609], ["O", 0.6758, 0.3577, 0.9661], ["O", 0.5213, 0.8125, 0.728], ["Nb", 0.7909, 0.097, 0.8566], ["O", 0.7683, 0.2915, 0.8069], ["O", 0.4308, 0.2137, 0.7252], ["O", 0.6206, 0.6849, 0.7603], ["O", 0.9261, 0.2225, 0.7652], ["O", 0.6899, 0.1789, 0.8596], ["Si", 0.1634, 0.5725, 0.8929], ["O", 0.1426, 0.7941, 0.9589], ["O", 0.4381, 0.2539, 0.6683], ["O", 0.5556, 0.7885, 0.8278], ["O", 0.3166, 0.5602, 0.8218], ["Nb", 0.3344, 0.8771, 0.9341], ["O", 0.8516, 0.0694, 0.65], ["Nb", 0.6678, 0.7484, 0.854], ["O", 0.1472, 0.3796, 0.9645], ["O", 0.3552, 0.6814, 0.9623], ["O", 0.1154, 0.3007, 0.6151], ["O", 0.8594, 0.1899, 0.9607], ["O", 0.1827, 0.9934, 0.7358], ["O", 0.0372, 0.9049, 0.9274], ["O", 0.9609, 0.0574, 0.7293], ["O", 0.1826, 0.939, 0.8091], ["O", 0.648, 0.1681, 0.6583], ["O", 0.9687, 0.4898, 0.9628], ["Si", 0.4085, 0.723, 0.812], ["O", 0.1455, 0.8023, 0.614], ["O", 0.4276, 0.6553, 0.6797], ["O", 0.9732, 0.2074, 0.8706], ["Si", 0.3521, 0.0509, 0.7353], ["Nb", 0.8215, 0.6448, 0.6504], ["O", 0.913, 0.7943, 0.7794], ["Nb", 0.3764, 0.9945, 0.8056], ["O", 0.0692, 0.0653, 0.8447], ["Si", 0.757, 0.246, 0.6831], ["O", 0.3566, 0.1811, 0.6133], ["O", 0.9336, 0.6408, 0.9154], ["O", 0.4438, 0.9649, 0.9648], ["Nb", 0.9955, 0.3546, 0.944], ["O", 0.0105, 0.4916, 0.6139], ["Nb", 0.2567, 0.5055, 0.6903], ["O", 0.6612, 0.493, 0.7281], ["O", 0.8252, 0.3494, 0.9198], ["O", 0.2207, 0.7058, 0.9133], ["Nb", 0.746, 0.123, 0.7867], ["O", 0.0418, 0.0448, 0.7853], ["O", 0.3905, 0.4302, 0.701], ["Nb", 0.5096, 0.7286, 0.9402], ["Nb", 0.761, 0.3796, 0.74], ["Nb", 0.4125, 0.8109, 0.6974], ["O", 0.1233, 0.3351, 0.7118], ["Nb", 0.6465, 0.0175, 0.6396], ["O", 0.5642, 0.0224, 0.7995], ["Nb", 0.7731, 0.6571, 0.755], ["O", 0.616, 0.448, 0.9192], ["O", 0.9028, 0.3399, 0.6672], ["O", 0.4341, 0.7388, 0.7788], ["O", 0.9794, 0.6383, 0.6577], ["O", 0.0475, 0.5782, 0.8734], ["Nb", 0.0088, 0.9236, 0.8184], ["Nb", 0.9087, 0.6338, 0.87], ["Nb", 0.5123, 0.3668, 0.6997], ["O", 0.1608, 0.4905, 0.6575], ["O", 0.3319, 0.8136, 0.819], ["Si", 0.8564, 0.9415, 0.6342], ["O", 0.3044, 0.1186, 0.9647], ["O", 0.809, 0.8197, 0.8271], ["O", 0.8264, 0.0888, 0.8193], ["O", 0.3019, 0.6739, 0.6146], ["O", 0.8196, 0.2031, 0.6118], ["Si", 0.5692, 0.8006, 0.7589], ["O", 0.6511, 0.4987, 0.6651], ["O", 0.829, 0.5253, 0.7662], ["O", 0.6911, 0.3248, 0.7002], ["O", 0.3073, 0.0071, 0.918], ["O", 0.8091, 0.6418, 0.6133], ["O", 0.4596, 0.1534, 0.8279], ["O", 0.7055, 0.9149, 0.8732], ["O", 0.9827, 0.9817, 0.6138], ["O", 0.9945, 0.7628, 0.8427], ["O", 0.3372, 0.3066, 0.9285], ["Si", 0.1144, 0.1921, 0.8682], ["O", 0.2414, 0.3362, 0.8554], ["Nb", 0.9821, 0.329, 0.6326], ["O", 0.483, 0.4725, 0.6152], ["O", 0.704, 0.8822, 0.6165], ["Nb", 0.4993, 0.3292, 0.6317], ["O", 0.5186, 0.9911, 0.613], ["O", 0.8424, 0.8244, 0.6565], ["O", 0.2888, 0.5817, 0.8744], ["O", 0.7784, 0.7014, 0.8773], ["O", 0.7706, 0.4664, 0.856], ["Nb", 0.0132, 0.9552, 0.7511], ["Nb", 0.7755, 0.4621, 0.9366], ["O", 0.2796, 0.7961, 0.6662], ["Si", 0.9982, 0.7593, 0.9403], ["O", 0.5067, 0.5208, 0.9622], ["Nb", 0.1736, 0.6873, 0.6377], ["O", 0.6659, 0.8243, 0.9621], ["O", 0.8836, 0.782, 0.7285], ["O", 0.5565, 0.9067, 0.6691], ["O", 0.8618, 0.6683, 0.9611], ["O", 0.4953, 0.8613, 0.9194], ["O", 0.503, 0.5631, 0.856], ["O", 0.4844, 0.5861, 0.9151], ["O", 0.6161, 0.4316, 0.8082], ["O", 0.6769, 0.2104, 0.7568], ["Nb", 0.1902, 0.1044, 0.9347], ["O", 0.3861, 0.957, 0.7147], ["Si", 0.3358, 0.5052, 0.852], ["Si", 0.4781, 0.4507, 0.9312], ["O", 0.0966, 0.4264, 0.9102], ["O", 0.6516, 0.3384, 0.6139], ["O", 0.3822, 0.0366, 0.7673], ["O", 0.7029, 0.9515, 0.7665]]}, "structure_after_r2scan": {"lattice_angstrom": [[9.567, 5.524, 0.0], [-9.567, 5.524, 0.0], [0.0, 0.0, 48.641]], "sites_fractional": [["Ga", 0.0022, 0.4993, 0.5751], ["Ga", 0.1661, 0.8304, 0.5774], ["Ga", 0.0013, 0.9989, 0.5768], ["Ga", 0.1642, 0.3278, 0.5776], ["Ga", 0.3314, 0.6633, 0.5777], ["Ga", 0.3369, 0.1669, 0.5775], ["Ga", 0.4999, 0.4979, 0.5776], ["Ga", 0.6715, 0.8359, 0.578], ["Ga", 0.5004, 0.9961, 0.5762], ["Ga", 0.6671, 0.3321, 0.5761], ["Ga", 0.8347, 0.6646, 0.5751], ["Ga", 0.8316, 0.1681, 0.5751], ["N", 0.1675, 0.666, 0.563], ["N", 0.3336, 0.9977, 0.5646], ["N", 0.169, 0.1646, 0.5642], ["N", 0.3317, 0.4961, 0.5649], ["N", 0.5014, 0.8281, 0.5642], ["N", 0.5014, 0.3339, 0.563], ["N", 0.6666, 0.6672, 0.5646], ["N", 0.8348, 0.0017, 0.5636], ["N", 0.6637, 0.1647, 0.5629], ["N", 0.8347, 0.4974, 0.5631], ["N", 0.0017, 0.8324, 0.5635], ["N", 0.001, 0.3323, 0.5628], ["Ga", 0.1671, 0.667, 0.5233], ["Ga", 0.3332, 0.9999, 0.524], ["Ga", 0.1673, 0.1667, 0.5239], ["Ga", 0.3329, 0.4994, 0.5242], ["Ga", 0.5003, 0.8322, 0.5239], ["Ga", 0.5, 0.3335, 0.5235], ["Ga", 0.666, 0.6668, 0.5239], ["Ga", 0.8335, 0.0, 0.5235], ["Ga", 0.666, 0.1666, 0.5231], ["Ga", 0.8334, 0.4993, 0.5231], ["Ga", 0.0009, 0.8336, 0.5235], ["Ga", 0.0006, 0.3333, 0.5231], ["N", 0.0, 0.5, 0.5103], ["N", 0.1667, 0.8333, 0.5103], ["N", 0.0, 0.0, 0.5103], ["N", 0.1667, 0.3333, 0.5103], ["N", 0.3333, 0.6667, 0.5103], ["N", 0.3333, 0.1667, 0.5103], ["N", 0.5, 0.5, 0.5103], ["N", 0.6667, 0.8333, 0.5103], ["N", 0.5, 0.0, 0.5103], ["N", 0.6667, 0.3333, 0.5103], ["N", 0.8333, 0.6667, 0.5103], ["N", 0.8333, 0.1667, 0.5103], ["Ga", 0.0, 0.5, 0.47], ["Ga", 0.1667, 0.8333, 0.47], ["Ga", 0.0, 0.0, 0.47], ["Ga", 0.1667, 0.3333, 0.47], ["Ga", 0.3333, 0.6667, 0.47], ["Ga", 0.3333, 0.1667, 0.47], ["Ga", 0.5, 0.5, 0.47], ["Ga", 0.6667, 0.8333, 0.47], ["Ga", 0.5, 0.0, 0.47], ["Ga", 0.6667, 0.3333, 0.47], ["Ga", 0.8333, 0.6667, 0.47], ["Ga", 0.8333, 0.1667, 0.47], ["N", 0.1667, 0.6667, 0.4569], ["N", 0.3333, 1.0, 0.4569], ["N", 0.1667, 0.1667, 0.4569], ["N", 0.3333, 0.5, 0.4569], ["N", 0.5, 0.8333, 0.4569], ["N", 0.5, 0.3333, 0.4569], ["N", 0.6667, 0.6667, 0.4569], ["N", 0.8333, 1.0, 0.4569], ["N", 0.6667, 0.1667, 0.4569], ["N", 0.8333, 0.5, 0.4569], ["N", 0.0, 0.8333, 0.4569], ["N", 1.0, 0.3333, 0.4569], ["Ga", 0.1667, 0.6667, 0.4166], ["Ga", 0.3333, 1.0, 0.4166], ["Ga", 0.1667, 0.1667, 0.4166], ["Ga", 0.3333, 0.5, 0.4166], ["Ga", 0.5, 0.8333, 0.4166], ["Ga", 0.5, 0.3333, 0.4166], ["Ga", 0.6667, 0.6667, 0.4166], ["Ga", 0.8333, 1.0, 0.4166], ["Ga", 0.6667, 0.1667, 0.4166], ["Ga", 0.8333, 0.5, 0.4166], ["Ga", 0.0, 0.8333, 0.4166], ["Ga", 1.0, 0.3333, 0.4166], ["N", 0.0, 0.5, 0.4035], ["N", 0.1667, 0.8333, 0.4035], ["N", 0.0, 0.0, 0.4035], ["N", 0.1667, 0.3333, 0.4035], ["N", 0.3333, 0.6667, 0.4035], ["N", 0.3333, 0.1667, 0.4035], ["N", 0.5, 0.5, 0.4035], ["N", 0.6667, 0.8333, 0.4035], ["N", 0.5, 0.0, 0.4035], ["N", 0.6667, 0.3333, 0.4035], ["N", 0.8333, 0.6667, 0.4035], ["N", 0.8333, 0.1667, 0.4035], ["Ga", 0.0, 0.5, 0.3632], ["Ga", 0.1667, 0.8333, 0.3632], ["Ga", 0.0, 0.0, 0.3632], ["Ga", 0.1667, 0.3333, 0.3632], ["Ga", 0.3333, 0.6667, 0.3632], ["Ga", 0.3333, 0.1667, 0.3632], ["Ga", 0.5, 0.5, 0.3632], ["Ga", 0.6667, 0.8333, 0.3632], ["Ga", 0.5, 0.0, 0.3632], ["Ga", 0.6667, 0.3333, 0.3632], ["Ga", 0.8333, 0.6667, 0.3632], ["Ga", 0.8333, 0.1667, 0.3632], ["N", 0.1667, 0.6667, 0.3501], ["N", 0.3333, 1.0, 0.3501], ["N", 0.1667, 0.1667, 0.3501], ["N", 0.3333, 0.5, 0.3501], ["N", 0.5, 0.8333, 0.3501], ["N", 0.5, 0.3333, 0.3501], ["N", 0.6667, 0.6667, 0.3501], ["N", 0.8333, 1.0, 0.3501], ["N", 0.6667, 0.1667, 0.3501], ["N", 0.8333, 0.5, 0.3501], ["N", 0.0, 0.8333, 0.3501], ["N", 1.0, 0.3333, 0.3501], ["H", 0.3333, 1.0, 0.3291], ["H", 0.1667, 0.1667, 0.3291], ["H", 0.3333, 0.5, 0.3291], ["H", 0.5, 0.8333, 0.3291], ["H", 0.6667, 0.6667, 0.3291], ["H", 0.6667, 0.1667, 0.3291], ["H", 0.8333, 0.5, 0.3291], ["H", 0.0, 0.8333, 0.3291], ["H", 1.0, 0.3333, 0.3291], ["Ga", 0.997, 0.5012, 0.0013], ["Ga", 0.1667, 0.8347, 0.9985], ["Ga", 0.0083, 0.0161, 0.9968], ["Ga", 0.1661, 0.3389, 0.0006], ["Ga", 0.3352, 0.6686, 0.0006], ["Ga", 0.3309, 0.1645, 0.0007], ["Ga", 0.5002, 0.4997, 0.9996], ["Ga", 0.6694, 0.835, 0.0003], ["Ga", 0.4949, 0.9982, 0.0008], ["Ga", 0.6661, 0.3345, 0.0031], ["Ga", 0.8362, 0.6703, 0.9998], ["Ga", 0.8334, 0.1684, 0.9988], ["N", 0.167, 0.6685, 0.0124], ["N", 0.3287, 0.997, 0.0142], ["N", 0.1691, 0.1748, 0.0136], ["N", 0.3357, 0.5032, 0.0133], ["N", 0.5025, 0.8346, 0.0136], ["N", 0.4969, 0.3328, 0.0135], ["N", 0.6687, 0.6669, 0.0127], ["N", 0.8368, 0.0032, 0.0118], ["N", 0.6651, 0.1644, 0.0127], ["N", 0.8342, 0.5051, 0.0144], ["N", 0.0028, 0.8426, 0.0109], ["N", 0.9967, 0.3349, 0.014], ["Ga", 0.167, 0.6674, 0.0531], ["Ga", 0.3323, 0.9992, 0.0536], ["Ga", 0.1666, 0.1675, 0.0532], ["Ga", 0.3336, 0.5001, 0.0533], ["Ga", 0.5005, 0.8335, 0.0534], ["Ga", 0.4986, 0.3332, 0.0535], ["Ga", 0.667, 0.6665, 0.053], ["Ga", 0.8347, 0.0008, 0.0525], ["Ga", 0.6668, 0.1655, 0.0532], ["Ga", 0.834, 0.5014, 0.054], ["Ga", 0.001, 0.8357, 0.0522], ["Ga", 0.9994, 0.3332, 0.0536], ["N", 0.0, 0.5, 0.0666], ["N", 0.1667, 0.8333, 0.0666], ["N", 0.0, 0.0, 0.0666], ["N", 0.1667, 0.3333, 0.0666], ["N", 0.3333, 0.6667, 0.0666], ["N", 0.3333, 0.1667, 0.0666], ["N", 0.5, 0.5, 0.0666], ["N", 0.6667, 0.8333, 0.0666], ["N", 0.5, 0.0, 0.0666], ["N", 0.6667, 0.3333, 0.0666], ["N", 0.8333, 0.6667, 0.0666], ["N", 0.8333, 0.1667, 0.0666], ["Ga", 0.0, 0.5, 0.1068], ["Ga", 0.1667, 0.8333, 0.1068], ["Ga", 0.0, 0.0, 0.1068], ["Ga", 0.1667, 0.3333, 0.1068], ["Ga", 0.3333, 0.6667, 0.1068], ["Ga", 0.3333, 0.1667, 0.1068], ["Ga", 0.5, 0.5, 0.1068], ["Ga", 0.6667, 0.8333, 0.1068], ["Ga", 0.5, 0.0, 0.1068], ["Ga", 0.6667, 0.3333, 0.1068], ["Ga", 0.8333, 0.6667, 0.1068], ["Ga", 0.8333, 0.1667, 0.1068], ["N", 0.1667, 0.6667, 0.1199], ["N", 0.3333, 1.0, 0.1199], ["N", 0.1667, 0.1667, 0.1199], ["N", 0.3333, 0.5, 0.1199], ["N", 0.5, 0.8333, 0.1199], ["N", 0.5, 0.3333, 0.1199], ["N", 0.6667, 0.6667, 0.1199], ["N", 0.8333, 1.0, 0.1199], ["N", 0.6667, 0.1667, 0.1199], ["N", 0.8333, 0.5, 0.1199], ["N", 0.0, 0.8333, 0.1199], ["N", 1.0, 0.3333, 0.1199], ["Ga", 0.1667, 0.6667, 0.1602], ["Ga", 0.3333, 1.0, 0.1602], ["Ga", 0.1667, 0.1667, 0.1602], ["Ga", 0.3333, 0.5, 0.1602], ["Ga", 0.5, 0.8333, 0.1602], ["Ga", 0.5, 0.3333, 0.1602], ["Ga", 0.6667, 0.6667, 0.1602], ["Ga", 0.8333, 1.0, 0.1602], ["Ga", 0.6667, 0.1667, 0.1602], ["Ga", 0.8333, 0.5, 0.1602], ["Ga", 0.0, 0.8333, 0.1602], ["Ga", 1.0, 0.3333, 0.1602], ["N", 0.0, 0.5, 0.1733], ["N", 0.1667, 0.8333, 0.1733], ["N", 0.0, 0.0, 0.1733], ["N", 0.1667, 0.3333, 0.1733], ["N", 0.3333, 0.6667, 0.1733], ["N", 0.3333, 0.1667, 0.1733], ["N", 0.5, 0.5, 0.1733], ["N", 0.6667, 0.8333, 0.1733], ["N", 0.5, 0.0, 0.1733], ["N", 0.6667, 0.3333, 0.1733], ["N", 0.8333, 0.6667, 0.1733], ["N", 0.8333, 0.1667, 0.1733], ["Ga", 0.0, 0.5, 0.2136], ["Ga", 0.1667, 0.8333, 0.2136], ["Ga", 0.0, 0.0, 0.2136], ["Ga", 0.1667, 0.3333, 0.2136], ["Ga", 0.3333, 0.6667, 0.2136], ["Ga", 0.3333, 0.1667, 0.2136], ["Ga", 0.5, 0.5, 0.2136], ["Ga", 0.6667, 0.8333, 0.2136], ["Ga", 0.5, 0.0, 0.2136], ["Ga", 0.6667, 0.3333, 0.2136], ["Ga", 0.8333, 0.6667, 0.2136], ["Ga", 0.8333, 0.1667, 0.2136], ["N", 0.1667, 0.6667, 0.2267], ["N", 0.3333, 1.0, 0.2267], ["N", 0.1667, 0.1667, 0.2267], ["N", 0.3333, 0.5, 0.2267], ["N", 0.5, 0.8333, 0.2267], ["N", 0.5, 0.3333, 0.2267], ["N", 0.6667, 0.6667, 0.2267], ["N", 0.8333, 1.0, 0.2267], ["N", 0.6667, 0.1667, 0.2267], ["N", 0.8333, 0.5, 0.2267], ["N", 0.0, 0.8333, 0.2267], ["N", 1.0, 0.3333, 0.2267], ["H", 0.3333, 1.0, 0.2477], ["H", 0.1667, 0.1667, 0.2477], ["H", 0.3333, 0.5, 0.2477], ["H", 0.5, 0.8333, 0.2477], ["H", 0.6667, 0.6667, 0.2477], ["H", 0.6667, 0.1667, 0.2477], ["H", 0.8333, 0.5, 0.2477], ["H", 0.0, 0.8333, 0.2477], ["H", 1.0, 0.3333, 0.2477], ["O", 0.9309, 0.3693, 0.724], ["O", 0.7765, 0.1236, 0.7029], ["Nb", 0.6731, 0.3337, 0.8246], ["Nb", 0.9433, 0.1876, 0.7246], ["O", 0.1294, 0.1431, 0.8977], ["O", 0.2451, 0.609, 0.7124], ["O", 0.0529, 0.0859, 0.9607], ["O", 0.6748, 0.356, 0.9663], ["O", 0.5275, 0.7778, 0.728], ["Nb", 0.7931, 0.1089, 0.8554], ["O", 0.786, 0.299, 0.8047], ["O", 0.3898, 0.1582, 0.7248], ["O", 0.6153, 0.6575, 0.7658], ["O", 0.9249, 0.195, 0.7624], ["O", 0.6966, 0.1996, 0.8555], ["Si", 0.1588, 0.5735, 0.8931], ["O", 0.1407, 0.7941, 0.959], ["O", 0.4512, 0.2704, 0.6705], ["O", 0.5535, 0.7908, 0.8288], ["O", 0.3141, 0.5616, 0.8227], ["Nb", 0.3313, 0.8773, 0.9341], ["O", 0.8528, 0.0588, 0.6506], ["Nb", 0.6667, 0.7562, 0.8556], ["O", 0.145, 0.3744, 0.9644], ["O", 0.3514, 0.6799, 0.9622], ["O", 0.1164, 0.2967, 0.6146], ["O", 0.8554, 0.1884, 0.961], ["O", 0.1542, 0.9227, 0.7364], ["O", 0.0341, 0.9025, 0.9272], ["O", 0.9492, 0.0145, 0.7284], ["O", 0.1987, 0.9633, 0.8133], ["O", 0.6368, 0.1468, 0.6594], ["O", 0.9694, 0.4882, 0.9627], ["Si", 0.408, 0.723, 0.8122], ["O", 0.1646, 0.8048, 0.6149], ["O", 0.4251, 0.6222, 0.6791], ["O", 0.9726, 0.2175, 0.8701], ["Si", 0.3246, 0.9961, 0.7348], ["Nb", 0.8425, 0.6462, 0.6494], ["O", 0.9044, 0.7546, 0.786], ["Nb", 0.3788, 0.9969, 0.8051], ["O", 0.0668, 0.0737, 0.8448], ["Si", 0.7505, 0.2299, 0.6833], ["O", 0.3697, 0.1911, 0.6147], ["O", 0.9298, 0.6391, 0.9155], ["O", 0.44, 0.9643, 0.9649], ["Nb", 0.9939, 0.3514, 0.944], ["O", 0.0138, 0.4885, 0.614], ["Nb", 0.2524, 0.4768, 0.6917], ["O", 0.639, 0.4401, 0.7366], ["O", 0.8237, 0.347, 0.9199], ["O", 0.2145, 0.7077, 0.9132], ["Nb", 0.7457, 0.1, 0.7845], ["O", 0.0144, 0.006, 0.7846], ["O", 0.3879, 0.4116, 0.7087], ["Nb", 0.5061, 0.7264, 0.9404], ["Nb", 0.7777, 0.3645, 0.7396], ["Nb", 0.4233, 0.7821, 0.6968], ["O", 0.1141, 0.2895, 0.7073], ["Nb", 0.6511, 0.0063, 0.6401], ["O", 0.5723, 0.0234, 0.8005], ["Nb", 0.7509, 0.5986, 0.7698], ["O", 0.6162, 0.448, 0.9194], ["O", 0.8908, 0.3272, 0.6663], ["O", 0.4326, 0.7301, 0.7792], ["O", 0.9984, 0.6333, 0.658], ["O", 0.0403, 0.5746, 0.8735], ["Nb", 0.0085, 0.9268, 0.8192], ["Nb", 0.9063, 0.6365, 0.8703], ["Nb", 0.4948, 0.3309, 0.707], ["O", 0.1553, 0.469, 0.6589], ["O", 0.3331, 0.8167, 0.8183], ["Si", 0.8632, 0.935, 0.6345], ["O", 0.3016, 0.1202, 0.9646], ["O", 0.8088, 0.8271, 0.8294], ["O", 0.8348, 0.0958, 0.819], ["O", 0.3035, 0.6564, 0.6148], ["O", 0.8228, 0.1954, 0.6128], ["Si", 0.5668, 0.7711, 0.7598], ["O", 0.6778, 0.4986, 0.6613], ["O", 0.8692, 0.516, 0.763], ["O", 0.6853, 0.3076, 0.7015], ["O", 0.3032, 0.007, 0.9179], ["O", 0.8322, 0.6478, 0.6124], ["O", 0.4839, 0.1822, 0.8215], ["O", 0.7075, 0.9303, 0.8729], ["O", 0.9903, 0.981, 0.6139], ["O", 0.9976, 0.7692, 0.8444], ["O", 0.3374, 0.305, 0.9278], ["Si", 0.1117, 0.1975, 0.8686], ["O", 0.2428, 0.3413, 0.8568], ["Nb", 0.9872, 0.3281, 0.6331], ["O", 0.4992, 0.4798, 0.6155], ["O", 0.7111, 0.8739, 0.6165], ["Nb", 0.5168, 0.34, 0.6332], ["O", 0.5247, 0.9794, 0.6132], ["O", 0.8556, 0.8222, 0.6569], ["O", 0.2876, 0.5878, 0.8749], ["O", 0.7758, 0.704, 0.8782], ["O", 0.7701, 0.4763, 0.8526], ["Nb", 0.9823, 0.895, 0.7501], ["Nb", 0.7743, 0.4595, 0.9369], ["O", 0.291, 0.7753, 0.6671], ["Si", 0.9957, 0.7576, 0.9404], ["O", 0.5033, 0.519, 0.962], ["Nb", 0.1806, 0.6799, 0.638], ["O", 0.6615, 0.8218, 0.9623], ["O", 0.8499, 0.7287, 0.7358], ["O", 0.5662, 0.885, 0.6692], ["O", 0.8607, 0.6657, 0.9614], ["O", 0.49, 0.8581, 0.9195], ["O", 0.5031, 0.5676, 0.8567], ["O", 0.4826, 0.585, 0.9149], ["O", 0.6663, 0.4685, 0.8], ["O", 0.6837, 0.1933, 0.7569], ["Nb", 0.1873, 0.1031, 0.9345], ["O", 0.3806, 0.9153, 0.7159], ["Si", 0.3359, 0.51, 0.853], ["Si", 0.477, 0.4501, 0.931], ["O", 0.0963, 0.4289, 0.9105], ["O", 0.6599, 0.3366, 0.614], ["O", 0.3694, 0.0023, 0.767], ["O", 0.6987, 0.9263, 0.7673]]}, "definitions": "The barrier for holes is the channel's valence edge less the insulator's, and that for electrons is the insulator's conduction edge less the channel's. By our own rule, the glass's valence edge passes over one filled level for every 20 anions, which in oxides usually puts it 0.2 to 0.7 eV under the highest, and with nitrogen can put it further. Its conduction edge passes over up to as many empty levels that are spread over fewer than ten atoms.", "run_times": ["r²SCAN and HSE06 on the channel's crystal (4 atoms): 11 s on 16 vCPUs (Intel Xeon).", "melt, quench and vibrations of the glass with PET-MAD, 6 runs (104 atoms): 1,826 to 2,383 s each on 4 vCPUs (AMD EPYC, Intel Xeon).", "r²SCAN relaxation of the glass in the DFT code, 6 runs (104 atoms): 190 to 416 s each on 16 vCPUs (AMD EPYC).", "levels of the glass in the DFT code, once with HSE06 and twice with dielectric-dependent PBE0, 6 runs (104 atoms): 345 to 528 s each on 16 vCPUs (AMD EPYC).", "melt and quench of the insulator on the channel with PET-MAD, 10 runs (291 atoms): 692 to 1,938 s each on 16 vCPUs (AMD EPYC, Intel Xeon).", "r²SCAN relaxation of the stack in the DFT code, 10 runs (381 atoms): 486 to 2,155 s each on 16 vCPUs (AMD EPYC, Intel Xeon)."]}